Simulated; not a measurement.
{"material": "amorphous SiO₂/largely crystalline HfO₂ with an oxide layer of 75% Al and 25% Ce", "family": "dipole layers between amorphous silica and largely crystalline hafnia", "design": {"dopant": "Al", "codopant": "Ce", "share": 25}, "added_cations_1e14_per_cm2": {"Al": 5.44, "Ce": 1.81}, "method": "Learned potentials made this structure. NEP89 quenched the two films, and PET-MAD relaxed them, and then, with every mass set to 25 u, melted the middle of the stack at 5000 K, held it at 3200 K for 4.5 ps, cooled it to 1400 K in 9 ps and then to 100 K, and relaxed it. r²SCAN at 500 eV (PAW, Γ point, dipole correction) then relaxed it for up to 12 steps, towards 0.12 eV/Å. Atoms tagged 0 stayed where the potentials put them, and those tagged 2 moved as one body. The undoped stacks' and crystalline oxides' values were calculated beforehand in the DFT code, with the same PAW files. A threshold shift is the vacuum step of a blank, which is the same stack with a layer of HfO₂, less this stack's.", "check_against_measurements": "This method missed its check: for six elements, differences between mean shifts were 0.32 V off, where 0.25 was allowed and predicting no change gives 0.44. That supports a large change's direction, and not its size. The other quantities are unchecked. Measured with Al alone, in other stacks: +40 mV for each 10¹⁴/cm² (Suarez-Segovia et al., IEEE Electron Device Letters), and +0.12 V for 0.56 nm of its oxide (Zheng et al., IEEE Transactions on Electron Devices, 2022). No measured shift was compared for Ce.", "limits": "There is no silicon channel, gate metal or fixed charge, and the layer was put at the interface by hand. The potentials have no explicit long-range electrostatics. PET-MAD's energies favour large dipoles more than r²SCAN's do, so it probably exaggerates differences between layers. The slab's free faces can set its gap. The melt's height is fixed by an assumed volume for each oxide, which the added thickness mostly repeats.", "note": "This is one small glass. Its step scatters from glass to glass by 0.6 to 1.2 V, depending on the layer, so only the mean of many is a prediction. A state's shares are as the DFT code divides it among the atoms, and another division would give other shares.", "zero_of_the_shifts": "The blank only adds HfO₂ to HfO₂, which should shift nothing, yet its vacuum step lies 0.26 ± 0.05 V from that of the stack with no layer, for an unknown cause. So the zero of these shifts is unsure by about that much, and those from the blank were mostly more negative than the measured ones. This layer's mean shift is negative from the blank and positive from the stack with no layer, so the calculation doesn't show which way it moves a threshold.", "threshold_shift_of_all_cells_V": {"mean": -0.021, "standard_error": 0.073, "cells": 122, "mean_from_the_stack_with_no_layer": 0.248}, "r2SCAN": {"vacuum_step_hafnia_less_silica_eV": -3.022, "slab_gap_eV": 0.534, "highest_filled_state_shares": {"O": 0.95, "Si": 0.05, "Hf": 0.0, "Ce": 0.0, "Al": 0.0}, "lowest_empty_state_shares": {"O": 0.03, "Si": 0.0, "Hf": 0.0, "Ce": 0.96, "Al": 0.0}, "threshold_shift_V": 1.414, "largest_force_left_eV_per_angstrom": 0.235, "dopants": {"Al": {"effective_coordination_number": 4.04, "oxygen_bond_angstrom": 1.797, "share_of_its_oxygens_on_Si": 0.46, "share_of_its_oxygens_on_Hf": 0.67}, "Ce": {"effective_coordination_number": 4.9, "oxygen_bond_angstrom": 2.21, "share_of_its_oxygens_on_Si": 0.27, "share_of_its_oxygens_on_Hf": 0.64}}, "Si_O_Si_bridges": 42, "oxygens_on_one_Si": 13, "O_O_bonds": 0}, "structure_from_the_learned_potentials": {"cell_angstrom": [10.5, 10.5, 29.0], "elements": "O O O Si O Si O Si O O O Si Si O Si O Si O O Si O O O Si Si O O O Si Si O Si O Si O Si O Si O Si O O Si O Si O O O O Si O O O O O O O O O O Si O Si O Si O O O O O Si O Hf Hf O Hf O O O O O O Hf O Hf Hf O Hf O Hf O O O O O Hf Hf Hf O O Hf O Hf O O O O Hf Hf O O O Hf O O O Hf O O Hf O O O Hf O O O O O O Hf O Hf O O O Hf O O Hf O O Hf O O Ce Al O O Ce O O O O O Al Al O O O Al Al Al O O", "tags": "111010011010001111101001000000111001010101100100101101010011110010001110222112122122121111221112111212121121212122121122212221212111212212121221111111111111111111111", "positions_angstrom": [[2.744, 5.666, 10.145], [9.026, 9.719, 17.668], [4.803, 0.475, 10.123], [3.048, 6.274, 8.691], [6.116, 6.13, 10.104], [3.704, 4.766, 6.226], [3.866, 1.414, 7.736], [7.912, 9.405, 16.526], [7.271, 9.912, 12.46], [5.513, 8.206, 5.611], [8.625, 6.532, 11.332], [8.765, 9.824, 6.544], [5.03, 0.634, 8.553], [2.208, 0.648, 5.787], [3.559, 0.075, 11.284], [6.57, 10.065, 17.206], [5.691, 7.431, 9.23], [2.11, 10.058, 12.282], [8.461, 1.554, 10.048], [8.962, 6.721, 6.735], [4.018, 6.414, 13.263], [8.94, 5.704, 8.015], [10.147, 10.12, 5.699], [2.722, 4.529, 11.296], [7.987, 1.631, 8.53], [7.657, 6.452, 5.764], [0.04, 3.918, 9.172], [5.44, 9.821, 7.662], [5.764, 9.775, 6.054], [8.961, 4.293, 8.811], [7.437, 7.838, 16.533], [6.056, 9.018, 11.753], [0.586, 1.364, 9.541], [3.611, 1.467, 6.136], [2.461, 5.691, 5.623], [5.603, 6.347, 13.245], [8.666, 0.412, 7.734], [8.475, 9.508, 13.504], [1.766, 6.825, 7.87], [1.125, 10.327, 9.383], [6.324, 6.992, 7.808], [7.985, 4.301, 10.228], [4.93, 2.675, 12.393], [6.371, 1.542, 8.603], [6.106, 6.777, 6.203], [0.687, 7.689, 12.581], [8.414, 3.063, 7.881], [5.112, 5.533, 5.8], [2.633, 10.293, 9.899], [1.471, 6.856, 6.261], [6.277, 8.644, 10.155], [0.298, 9.375, 10.448], [4.819, 0.511, 5.459], [6.498, 2.518, 11.976], [8.879, 8.308, 7.14], [6.518, 5.202, 12.411], [3.632, 4.993, 7.846], [3.628, 3.132, 5.813], [3.898, 1.443, 12.207], [1.867, 3.209, 10.889], [0.706, 9.317, 12.051], [6.221, 7.674, 12.631], [1.202, 9.896, 6.206], [1.726, 8.403, 5.726], [7.315, 5.65, 11.056], [1.096, 9.805, 7.81], [4.09, 7.516, 8.889], [7.354, 10.024, 5.727], [9.261, 2.262, 14.112], [4.192, 3.97, 11.681], [0.423, 2.78, 10.307], [10.402, 6.494, 5.993], [4.149, 9.362, 23.107], [9.406, 9.357, 23.119], [5.295, 0.609, 23.541], [8.583, 9.027, 19.518], [9.759, 2.18, 18.136], [0.369, 2.357, 21.722], [4.772, 3.816, 16.401], [5.621, 5.861, 21.722], [5.292, 4.112, 23.536], [7.031, 2.336, 17.877], [4.145, 5.859, 23.106], [8.151, 2.357, 21.536], [8.305, 2.49, 19.45], [1.486, 0.609, 22.004], [6.941, 4.06, 19.885], [2.85, 9.199, 19.228], [1.488, 5.754, 17.799], [5.649, 3.939, 18.214], [0.372, 9.359, 21.724], [8.147, 5.861, 21.535], [2.038, 0.562, 19.734], [4.964, 3.014, 14.049], [1.574, 4.014, 19.823], [1.481, 7.608, 22.0], [3.321, 2.377, 15.76], [2.868, 2.407, 19.314], [1.737, 7.644, 19.947], [2.855, 0.614, 23.479], [8.35, 6.118, 15.623], [0.048, 7.604, 23.534], [2.707, 5.878, 19.413], [5.291, 7.61, 23.537], [4.632, 8.259, 16.23], [9.911, 7.351, 15.991], [8.11, 0.61, 23.497], [5.618, 7.94, 17.806], [4.146, 2.359, 23.109], [7.205, 0.578, 19.822], [2.894, 5.856, 21.517], [8.541, 7.924, 13.799], [1.483, 4.107, 22.002], [2.9, 9.37, 21.519], [4.774, 9.689, 18.867], [5.626, 9.362, 21.727], [0.239, 4.051, 17.972], [4.031, 7.235, 18.862], [2.852, 4.11, 23.475], [9.403, 2.355, 23.119], [0.366, 5.856, 21.719], [9.89, 2.958, 11.605], [8.106, 7.61, 23.492], [6.737, 4.11, 22.018], [0.048, 4.106, 23.536], [9.377, 5.522, 13.907], [2.899, 2.357, 21.518], [2.181, 8.872, 17.332], [2.852, 7.611, 23.469], [6.996, 7.841, 19.679], [1.258, 7.165, 16.295], [9.042, 5.379, 17.461], [9.401, 5.855, 23.118], [9.436, 4.229, 19.614], [8.105, 4.108, 23.492], [8.155, 9.367, 21.536], [8.193, 5.852, 19.25], [0.053, 0.606, 23.539], [10.356, 3.65, 16.023], [6.741, 0.61, 22.021], [7.511, 4.025, 15.652], [5.626, 2.359, 21.728], [6.736, 7.61, 22.019], [1.567, 5.759, 14.916], [1.849, 5.229, 12.487], [8.716, 2.17, 15.964], [9.537, 6.896, 12.772], [6.394, 5.848, 18.025], [9.512, 7.382, 19.474], [0.432, 3.861, 13.827], [4.047, 4.308, 19.3], [4.687, 1.905, 18.636], [3.516, 0.469, 15.823], [9.91, 9.956, 12.887], [2.301, 8.17, 14.789], [2.292, 6.72, 13.562], [8.097, 2.638, 11.307], [2.153, 2.796, 17.465], [4.529, 9.426, 12.003], [8.234, 10.134, 15.077], [5.874, 4.176, 15.039], [5.901, 0.598, 18.513], [3.253, 9.244, 15.843], [2.03, 2.704, 14.396], [6.157, 5.931, 14.75]]}, "structure_after_r2SCAN": {"cell_angstrom": [10.5, 10.5, 29.0], "elements": "O O O Si O Si O Si O O O Si Si O Si O Si O O Si O O O Si Si O O O Si Si O Si O Si O Si O Si O Si O O Si O Si O O O O Si O O O O O O O O O O Si O Si O Si O O O O O Si O Hf Hf O Hf O O O O O O Hf O Hf Hf O Hf O Hf O O O O O Hf Hf Hf O O Hf O Hf O O O O Hf Hf O O O Hf O O O Hf O O Hf O O O Hf O O O O O O Hf O Hf O O O Hf O O Hf O O Hf O O Ce Al O O Ce O O O O O Al Al O O O Al Al Al O O", "tags": "111010011010001111101001000000111001010101100100101101010011110010001110222112122122121111221112111212121121212122121122212221212111212212121221111111111111111111111", "positions_angstrom": [[2.744, 5.675, 10.135], [9.076, 9.48, 17.398], [4.813, 0.414, 10.114], [3.048, 6.274, 8.691], [6.046, 6.066, 10.084], [3.704, 4.766, 6.226], [3.866, 1.414, 7.736], [7.961, 9.196, 16.268], [7.332, 9.855, 12.317], [5.513, 8.206, 5.611], [8.569, 6.532, 11.155], [8.765, 9.824, 6.544], [5.03, 0.634, 8.553], [2.208, 0.648, 5.787], [3.562, -0.01, 11.236], [6.597, 9.825, 16.895], [5.681, 7.388, 9.212], [2.142, 9.914, 12.235], [8.473, 1.542, 10.064], [8.962, 6.721, 6.735], [4.007, 6.274, 13.058], [8.94, 5.704, 8.015], [10.147, 10.12, 5.699], [2.786, 4.405, 11.111], [7.987, 1.631, 8.53], [7.657, 6.452, 5.764], [0.04, 3.918, 9.172], [5.44, 9.821, 7.662], [5.764, 9.775, 6.054], [8.961, 4.293, 8.811], [7.478, 7.636, 16.26], [6.07, 8.968, 11.682], [0.564, 1.297, 9.445], [3.611, 1.467, 6.136], [2.461, 5.691, 5.623], [5.592, 6.291, 13.113], [8.666, 0.412, 7.734], [8.527, 9.372, 13.312], [1.766, 6.825, 7.87], [1.129, 10.28, 9.347], [6.324, 6.992, 7.808], [8.02, 4.258, 10.204], [4.919, 2.554, 12.208], [6.371, 1.542, 8.603], [6.106, 6.777, 6.203], [0.713, 7.525, 12.387], [8.414, 3.063, 7.881], [5.112, 5.533, 5.8], [2.631, 10.255, 9.872], [1.471, 6.856, 6.261], [6.304, 8.59, 10.112], [0.314, 9.288, 10.374], [4.819, 0.511, 5.459], [6.465, 2.373, 11.866], [8.879, 8.308, 7.14], [6.547, 5.151, 12.345], [3.632, 4.993, 7.846], [3.628, 3.132, 5.813], [3.825, 1.369, 12.143], [1.99, 3.091, 10.628], [0.758, 9.18, 11.947], [6.213, 7.658, 12.618], [1.202, 9.896, 6.206], [1.726, 8.403, 5.726], [7.306, 5.556, 10.944], [1.096, 9.805, 7.81], [4.09, 7.516, 8.889], [7.354, 10.024, 5.727], [8.72, 2.137, 13.459], [4.257, 3.871, 11.482], [0.491, 2.719, 10.164], [10.402, 6.494, 5.993], [4.219, 9.059, 22.739], [9.476, 9.054, 22.751], [5.366, 0.306, 23.173], [8.648, 8.691, 19.188], [9.732, 1.883, 17.706], [0.439, 2.054, 21.354], [4.668, 3.701, 16.159], [5.691, 5.558, 21.354], [5.362, 3.808, 23.168], [7.029, 2.062, 17.49], [4.215, 5.555, 22.738], [8.222, 2.054, 21.168], [8.328, 2.174, 19.052], [1.557, 0.306, 21.636], [6.993, 3.759, 19.527], [2.893, 8.922, 18.894], [1.486, 5.456, 17.456], [5.668, 3.672, 17.887], [0.442, 9.055, 21.356], [8.217, 5.557, 21.167], [2.077, 0.279, 19.4], [4.877, 2.915, 13.868], [1.597, 3.713, 19.467], [1.552, 7.304, 21.632], [3.342, 2.166, 15.377], [2.885, 2.133, 18.941], [1.79, 7.349, 19.588], [2.926, 0.31, 23.112], [8.354, 5.944, 15.334], [0.119, 7.3, 23.166], [2.73, 5.575, 19.036], [5.361, 7.306, 23.169], [4.639, 8.068, 15.904], [9.919, 7.154, 15.755], [8.18, 0.306, 23.129], [5.634, 7.686, 17.45], [4.216, 2.055, 22.741], [7.213, 0.31, 19.474], [2.964, 5.552, 21.149], [8.588, 7.794, 13.605], [1.553, 3.804, 21.634], [2.97, 9.066, 21.151], [4.816, 9.401, 18.557], [5.697, 9.058, 21.359], [0.251, 3.72, 17.565], [4.038, 6.93, 18.444], [2.922, 3.807, 23.107], [9.474, 2.051, 22.751], [0.437, 5.553, 21.351], [10.063, 2.865, 11.526], [8.176, 7.306, 23.124], [6.807, 3.806, 21.65], [0.118, 3.802, 23.168], [9.38, 5.372, 13.644], [2.969, 2.053, 21.15], [2.2, 8.69, 17.023], [2.922, 7.308, 23.101], [7.051, 7.534, 19.338], [1.259, 6.973, 16.055], [9.093, 5.08, 17.087], [9.471, 5.552, 22.75], [9.481, 3.907, 19.224], [8.176, 3.805, 23.124], [8.226, 9.063, 21.168], [8.247, 5.539, 18.88], [0.123, 0.303, 23.171], [10.25, 3.29, 15.595], [6.811, 0.307, 21.653], [7.408, 3.86, 15.372], [5.696, 2.056, 21.36], [6.806, 7.307, 21.651], [1.54, 5.576, 14.676], [1.869, 5.031, 12.318], [8.544, 1.994, 15.472], [9.55, 6.775, 12.544], [6.456, 5.566, 17.682], [9.574, 7.053, 19.106], [0.456, 3.723, 13.493], [4.076, 4.006, 18.995], [4.7, 1.626, 18.276], [3.578, 0.272, 15.514], [9.989, 9.836, 12.802], [2.275, 7.983, 14.529], [2.28, 6.56, 13.335], [8.205, 2.327, 11.579], [2.135, 2.54, 17.109], [4.555, 9.38, 11.982], [8.281, 9.996, 14.865], [5.766, 4.113, 14.812], [5.909, 0.33, 18.176], [3.264, 9.058, 15.519], [1.95, 2.446, 14.123], [6.091, 5.857, 14.636]]}, "run_times": ["melt and quench of 2 cells with the learned potential PET-MAD, 64 runs (165 atoms): 2,062 to 5,563 s each on 4 vCPUs (AMD EPYC, Intel Xeon).", "r²SCAN relaxation, 128 runs (165 atoms): 349 to 7,947 s each on 16 vCPUs (AMD EPYC, Intel Xeon).", "HSE06 single point, 4 runs (165 atoms): 695 to 924 s each on 16 vCPUs (AMD EPYC)."]}